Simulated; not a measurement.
{"property": "binding of a point defect to a dislocation", "host": "Ge", "host_structure": "diamond-cubic", "dislocation": "perfect screw dislocation", "burgers_vector": "1/2⟨110⟩, 4.02 Å long", "line": "⟨110⟩", "form": "glide set, reconstructed with a double period, which in r²SCAN lies 0.06 eV/Å above the lowest form found", "defect": "interstitial F", "series": ["Interstitials at the perfect screw dislocation (glide set) in Ge, by defect", "Interstitial F at the dislocations of Ge, by dislocation", "Interstitial F at the perfect screw dislocation (glide set) in diamond-cubic elements, by host"], "definition": "The defect's energy in the perfect crystal less that at its best place found at the core, each over the same cell without it, so that a positive value means attraction. The defect is defined by the atoms added and removed, and may take any shape. The main value has the Fermi level 48% of the way up each method's own gap, which is about as near to the middle as the clean cores stay neutral in HSE06, and on each side the charge that HSE06 makes stable there, among those found. The cores' own bands keep their filling.", "cell": "A periodic cell of 576 atoms, 16.1 Å long along the line, has two straight dislocations of opposite sign. Each lies 20 Å from the nearest other, and the cell was strained to cancel its mean stress, except along the line. They were begun undissociated, and the cell is too small for widely split partials. One dislocation takes the defect.", "method": "Plane-wave PAW DFT in our DFT code, at 0 K, with no vibrations or spin–orbit coupling. Every run has a cutoff of 330 eV (the middle of its fade, and below the program's default for many elements), with our DFT code's larger frozen core for Ge, and Gaussian smearing of 0.01 eV. r²SCAN relaxed the structures, at its own lattice. The values in HSE06 and a dielectric-dependent r²SCAN hybrid (5.6% exact exchange, which is 1/ε∞ in r²SCAN) are single points on those. Each supercell's energy follows our DFT code's search for lower electronic states, magnetic ones included. The reference is a perfect supercell of 576 atoms with the same length along the line. Forces are under 0.02 eV/Å, at the k-point (¼, ¼, ¼). Charged cells have Kumagai and Oba's correction, with r²SCAN's static permittivity (a mean of 17.7), and the two cells are aligned by the potential at the atoms farthest from the cores. A charge counts only where our own test finds its carriers bound to the defect, and not spread through the cell or along a core. A carrier that only a hybrid's own relaxation would trap is missed.", "search": "At the core the learned potential PET-MAD made 96 relaxations, from unlike hollows and other places and from random leaps. At each charge of the main search another learned potential relaxed 76 starts. DFT relaxed 10 structures: the lowest of those, and at other charges its own lowest. The perfect crystal was searched likewise, with 9 in DFT.", "known_errors": "This kind of calculation missed its small check against measurements. In Si, r²SCAN binds neutral O 44% and neutral B 90% more strongly than measured, and neutral Au 53% more weakly, though measurements average over sites. A weaker check of sites, mostly against images of nitride alloys, passed with 9 of 10: in eight cases in GaN, AlN and diamond (four from one experiment) r²SCAN puts the solute on the observed side of the core, as its size alone would, and in GaN it picks the dislocation that gathers more Al, but not the one that gathers more Mg. Binding energies in other hosts, and the charge levels, are unchecked. In 15 repeats, a cell with 1.8 times the atoms changed r²SCAN's binding by 0.025 eV (3%) on average, and by up to 0.08 eV (20%) for a charged dopant in GaAs. In 5, a longer line changed it by 0.016 eV (1%) on average. In 29 random cases, two searches from different seeds, one twice as wide and neither with exchanges of atoms, gave main values within 0.05 eV in 25. For a vacancy and an interstitial in SiC they differed by 0.6 and 0.7 eV (19 and 66%). In 6 cases the energy at some charge differed by over 0.1 eV, so the other charges and the levels are less sure. On 67 bindings in 14 semiconductors, r²SCAN in VASP differed by 0.024 eV (2%) on average, and at most by 0.18 eV (43%), for Cu in InP. That leaves out five in which VASP ended in another spin state, and those in which it gave no value. In 58 tests of r²SCAN, PBEsol and RPBE on small cells, these settings gave forces within 0.5% of those at 600 eV with the default cores.", "doubts": ["Some of these results are doubtful; see the notes after them."], "charge": {"at_the_core": 1, "in_the_perfect_crystal": -1}, "binding_energy_eV": {"r²SCAN": 0.78, "HSE06": 0.82, "dielectric-dependent r²SCAN hybrid": 0.82}, "agreement": "All find attraction. They span 0.04 eV, or 5% of their mean size.", "by_charge": {"+3": {"r²SCAN at the core": "not calculated", "r²SCAN in the perfect crystal": "leaves holes in a band"}, "+1": {"r²SCAN at the core": "2 Ge at 2.01 Å, 0.0 μB", "r²SCAN in the perfect crystal": "2 Ge at 1.90 Å, 0.0 μB, and metastable, as freeing carriers to a band gains 0.15 eV"}, "0": {"r²SCAN at the core": "leaves electrons in a band", "r²SCAN in the perfect crystal": "leaves holes in a band"}, "−1": {"r²SCAN at the core": "1 Ge at 2.06 Å, 0.0 μB", "r²SCAN in the perfect crystal": "10 Ge at 2.42–2.87 Å, 0.0 μB", "binding_eV": {"r²SCAN": 0.54, "HSE06": 0.52}}, "−3": {"r²SCAN at the core": "leaves electrons in a band", "r²SCAN in the perfect crystal": "not calculated"}}, "charge_levels": {"about": "Transitions between the charges that count, in eV above the perfect crystal's valence edge, so with no shallow, hydrogen-like ones. HSE06 has only the charges that r²SCAN makes stable in or near its gap, at the core or in the crystal. The core's are given only within the window in which the clean core stays neutral, as judged by the clean array's bands and by opening a bond to trap two carriers.", "r²SCAN": {"crystal's_gap": 0.34, "in_the_perfect_crystal": "none found", "window": [0.05, 0.15], "at_the_core": "none found", "binding_eV_with_the_Fermi_level_at_the_window's_ends": [1.0, 0.8]}, "HSE06": {"crystal's_gap": 0.77, "in_the_perfect_crystal": {"+1/−1": 0.14}, "window": [0.17, 0.42], "at_the_core": "none found", "binding_eV_with_the_Fermi_level_at_the_window's_ends": [1.22, 0.72]}}, "by_place": {"about": "r²SCAN's binding at each unlike place that it relaxed, with the charge −1 there and in the perfect crystal. It leaves out 2 where the defect didn't hold that charge or the other dislocation changed, which may be lower.", "columns": ["x from the core's middle (Å)", "y", "the clean site's volume (% over the crystal's)", "nearest atoms", "binding (eV)"], "rows": [[0.5, 1.5, 3.6, "1 Ge at 2.06 Å", 0.54], [-0.9, 1.3, 4.7, "1 Ge at 1.98 Å", 0.49]]}, "structures_in_r²SCAN": {"about": "Of the main states. Atoms are given in Å from the guest, with z along the line, and at the core y normal to {111}. The crystal's nearest neighbours are 2.46 Å apart. An interstitial's clean site is the six nearest atoms of the clean cell. A Löwdin charge depends on its basis, and suits only a comparison of the two places.", "clean_core": {"period_ang": 8.03, "in_8.03_ang_of_line": {"rings_of_3_4_5_or_7_atoms": {"5": 4, "7": 8}, "atoms_without_their_four_usual_neighbours": {}}, "shortest_and_longest_bonds_ang": {"Ge–Ge": [2.4, 2.64]}, "least_and_greatest_bond_angle_deg": [92, 126]}, "at_the_core": {"ang_from_the_core's_middle": 0.4, "clean_site's_Voronoi_volume_percent_over_the_crystal's": 3.5, "electron's_potential_energy_at_the_clean_site_over_the_far_atoms'_eV": 0.02, "nearest_atoms": "2 Ge at 2.01 Å", "host_atoms_that_moved_over_0.3_bonds": 0, "Lowdin_charge_e": -0.46, "moment_added_to_the_cell_muB": 0.0, "charge_correction_eV": 0.04, "atoms": ["F 0.00 0.00 0.00", "Ge -0.52 0.42 1.89", "Ge -0.59 0.33 -1.89", "Ge 1.25 -0.85 2.90", "Ge 1.21 -0.90 -2.90", "Ge -0.34 2.82 1.63", "Ge -2.76 -0.68 -1.63", "Ge -0.34 2.73 -2.35", "Ge -2.68 -0.65 2.35", "Ge 3.27 0.08 -1.78", "Ge 1.05 -3.12 1.78", "Ge -3.88 0.22 0.32", "Ge -1.57 3.56 -0.33", "Ge 2.02 3.39 1.05", "Ge -2.48 -3.10 -1.05", "Ge 3.41 0.13 2.42", "Ge 3.20 2.51 -1.10", "Ge 1.06 -3.28 -2.42", "Ge -1.25 -3.91 1.10"]}, "in_the_perfect_crystal": {"nearest_atoms": "10 Ge at 2.42–2.87 Å", "host_atoms_that_moved_over_0.3_bonds": 0, "Lowdin_charge_e": -0.58, "moment_added_to_the_cell_muB": 0.0, "charge_correction_eV": 0.04, "atoms": ["F 0.00 0.00 0.00", "Ge 0.00 2.42 0.00", "Ge 1.15 -0.81 -1.98", "Ge -2.29 -0.81 0.00", "Ge 1.15 -0.81 1.98", "Ge -2.34 1.65 0.00", "Ge 1.17 1.65 -2.02", "Ge -1.17 -1.66 -2.02", "Ge 1.17 1.65 2.03", "Ge -1.17 -1.66 2.03", "Ge 2.34 -1.66 0.00"]}}, "notes_on_the_results": {"doubts": ["In r²SCAN the clean cell would itself take up charge at that Fermi level, so the neutral line isn't the true reference there.", "Our DFT code warned of gap_may_close in HSE06 and the dielectric-dependent r²SCAN hybrid."]}, "run_times": ["r²SCAN relaxation of the host alone in the dipole's cell, with a search for lower electronic states, in our DFT code (576 atoms): 391 s on 32 vCPUs (AMD EPYC).", "a search of a defect's sites and shapes, with the learned potential PET-MAD, 2 runs (576 atoms): 248 to 459 s each on 16 vCPUs (AMD EPYC, Intel Xeon).", "r²SCAN relaxation of the defect in the dipole's cell, with a search for lower electronic states, in our DFT code, 10 runs (577 atoms): 30 to 58 s each on one H100.", "relaxations with a learned potential, and not DFT, 10 runs (577 atoms): 4 to 14 s each on one shared H100.", "HSE06 single point of the defect in the dipole's cell, with a search for lower electronic states, in our DFT code, 2 runs (577 atoms): 53 s each on one H100.", "HSE06 single point of the host alone in the dipole's cell, with a search for lower electronic states, in our DFT code (576 atoms): 47 s on one H200.", "r²SCAN relaxation of carriers that the clean core traps, in the dipole's cell, with a search for lower electronic states, in our DFT code, 2 runs (576 atoms): 489 to 642 s each on 32 vCPUs (AMD EPYC).", "dielectric-dependent r²SCAN hybrid single point of the defect in the dipole's cell, with a search for lower electronic states, in our DFT code (577 atoms): 68 s on one H100.", "dielectric-dependent r²SCAN hybrid single point of the host alone in the dipole's cell, with a search for lower electronic states, in our DFT code (576 atoms): 63 s on one H100.", "r²SCAN relaxation of the host alone in the perfect supercell, with a search for lower electronic states, in our DFT code (576 atoms): 359 s on 32 vCPUs (AMD EPYC).", "r²SCAN relaxation of the defect in the perfect supercell, with a search for lower electronic states, in our DFT code, 9 runs (577 atoms): 547 to 1,699 s each on 32 vCPUs (AMD EPYC, Intel Xeon).", "HSE06 single point of the defect in the perfect supercell, with a search for lower electronic states, in our DFT code, 2 runs (577 atoms): 55 s each on one H200.", "HSE06 single point of the host alone in the perfect supercell, with a search for lower electronic states, in our DFT code (576 atoms): 46 s on one H200.", "dielectric-dependent r²SCAN hybrid single point of the defect in the perfect supercell, with a search for lower electronic states, in our DFT code (577 atoms): 63 s on one H200.", "dielectric-dependent r²SCAN hybrid single point of the host alone in the perfect supercell, with a search for lower electronic states, in our DFT code (576 atoms): 62 s on one H200."]}